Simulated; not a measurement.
{"formula": "MnPd2As", "space_group": "Fm-3m", "property": "optical response and colour of a metal", "method": {"name": "r²SCAN", "program": "dft", "known_error": "In our tests on 21 metals, its reflectance near 633 nm missed the measured one by 4 percentage points in the median, but by 19 to 28 in copper, TiN and AuAl₂, and in an earlier test by 38 in VN."}, "notes": ["The spectrum is that of independent particles, without local fields or spin–orbit coupling. The free electrons' damping isn't calculated, but taken as 0.1 eV. The transitions between bands are smeared by 0.1 eV, and their lifetimes, which would smooth peaks and dips, are left out.", "A reflectance is a flat surface's at normal incidence, and the colour is that of its mirror reflection in daylight. They and ε are means over polarisations. The film is free-standing and has that mean ε, and the sunlight is AM1.5G. The sphere is far smaller than the wavelength, and a value for a range is a mean over photon energy. The dip is the lowest clear local minimum from 390 to 750 nm, and its place is only rough.", "These are the figures of the magnetic order that is given, and can change much with that order. The plasma energy and colour can be far off if the moments are false.", "The lowest plasmon is taken as the first energy at which ε₁ rises through zero with an ε₂ under 2, or under 5 if that zero is sharp. The strongest peak of energy loss can lie far higher. Over 8 eV ε₁ often grazes zero, so the plasmon can be many eV wide, and another zero could have counted. Its energy hasn't been tested against measurement.", "The remaining notes are on the crystal's structure and ground state.", "r²SCAN can give a metal moments that are too large, or that the real one lacks, and can choose the wrong order."], "structure": {"cell": {"a": 6.254}, "sites": [["Mn", "4a", 0, 0, 0], ["Pd", "8c", 0.25, 0.25, 0.25], ["As", "4b", 0.5, 0.5, 0.5]], "relaxed_in": "r²SCAN", "starting_structure": "a calculated one from the Materials Project"}, "values": {"unscreened_plasma_energy_of_free_electrons_eV": 5.11, "lowest_plasmon_eV": 12.53, "interband_onset_eV": null, "reflectance_percent": {"450 nm": 46, "550 nm": 49, "633 nm": 48, "650 nm": 49}, "permittivity_at_633_nm": {"ε1": 3.1, "ε2": 17}, "dip_in_reflectance": {"wavelength_nm": 450, "reflectance_percent": 46}, "interband_ε2": {"0.5 eV": 27, "0.75 eV": 25, "1 eV": 19, "1.25 eV": 15, "1.5 eV": 15, "2 eV": 17, "3 eV": 15, "5 eV": 9.6}, "colour_CIELAB": {"L*": 75, "a*": -3, "b*": 1, "C*": 3}, "sunlight_absorbed_by_an_opaque_piece_percent": 46, "daylight_through_a_10_nm_film_percent": 25, "absorption_of_a_small_sphere_in_water_um2_per_um3": {"400 to 700 nm": 15, "700 to 1350 nm": 7.3}, "mean_interband_ε2_from_800_to_2500_nm": 20}, "ground_state": {"method": "r²SCAN", "program": "dft", "energy_above_hull_meV_per_atom": 105, "magnetic_order": "ferromagnetic"}, "notes_on_the_results": {"notes": ["The mean ε₁ first rises through zero at 1.35 eV, but with an ε₂ of 15 that is too damped to count as a plasmon. The lowest zero that is sharp, or has little loss, is the plasmon at 12.53 eV.", "Up to 8 eV, the mean ε₂ of the transitions between bands has local peaks of 32 at 0.6 eV, 19 at 2.3 eV and 13 at 4.4 eV. It is already over 1 at 0.3 eV, the lowest energy that is looked at, so no onset is given. A clear window, in which it stays under 1 just above the plasmon, is looked for only where the plasmon lies under 5 eV.", "Between 0.5 and 5 eV, a small sphere of it in water absorbs with its most prominent peak at 3.52 eV, where its cross-section for each volume is 40 μm² per μm³ and ε is −0.22 + 8.0i. By 5 eV that cross-section has risen further, to 51. The sphere's plasmon needs ε₁ near −3.5 and a small ε₂."]}, "run_times": {"this_property": ["r²SCAN single point with independent-particle optics (4 atoms, 15×15×15 k-mesh, 35 empty bands, spin-polarised): 3.5 min on 4 vCPUs (AMD EPYC)."]}}